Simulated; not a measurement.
{"property": "adsorption energy", "adsorbate": "ZrCp(NMe2)3", "adsorbate_name": "(cyclopentadienyl)tris(dimethylamido)zirconium", "adsorbate_formula": "C11H23N3Zr", "surface": "bare amorphous InGaZnO₄", "series": ["Adsorption of compounds of Zr on bare amorphous InGaZnO₄, changing the ligands"], "definition": "The energy of the slab with one adsorbate, less those of the relaxed clean slab and the free adsorbate, so that a negative one means binding. It has no zero-point, thermal or spin–orbit term.", "method": "Plane-wave PAW DFT, with a dipole correction and Gaussian smearing of 0.01 eV, extrapolated to none. r²SCAN+rVV10 relaxed the slabs at a cutoff of 570 eV with the Γ point. rev-vdW-DF2, RPBE-D3, HSE06-D3 and ωB97M-V are self-consistent single points on those structures, at 510 eV (570 for ωB97M-V). D3 is the dftd3 library's, with zero damping for RPBE and Becke–Johnson damping for HSE06. The free adsorbate is in a box, at Γ, relaxed from a conformer that the learned potential OrbMol chose. The DFT code's cutoffs are the middle of a smooth edge, and its single points have its search for lower electronic states. The slab's runs have no spin, and that with the adsorbate was tested for a magnetic state.", "slab": "The slab was cut from a glass that the learned potential PET-MAD-S 1.6 quenched from the melt, and that r²SCAN+rVV10 relaxed to zero stress. Its lower part is held, and carries three split water molecules. That potential placed the water, and annealed the slab, and r²SCAN+rVV10 then chose among several forms. Its cell has 51 O, 12 Zn, 12 In, 12 Ga and 6 H, and one adsorbate on one side, which is 0.86 per nm².", "search": "The learned potential PET-MAD with D3 and another learned potential proposed poses from 240 starts and 48 further moves. DFT took a few steps in 17 trials, and went on to relax 3. The search was for the whole molecule, and didn't look for its reactions, whose products may lie much lower. A further search with PET-MAD, from 80 more starts, let the molecule's ligands slip on its metal, and DFT's trials include its best whole poses. Starts were put in contact, so a barrier may lie between the gas and a structure here.", "known_errors": "Against 25 measured energies of small molecules on bare MgO, TiO₂ and ZnO, r²SCAN+rVV10 passed our check. It missed them by 0.12 eV on average (20% of their mean), always binding too strongly, and changes between like cases by 0.08 eV (23%). The other methods' errors in the energies were 9% in rev-vdW-DF2, 17% in RPBE-D3, 24% in HSE06-D3 and 19% in ωB97M-V. None of those adsorbates had Zr, so this case counts as unchecked. In 76 adsorptions of molecules on silicon and, less often, its oxide and nitride, mostly weak ones, the mean differences from our values corrected to CCSD(T) were 8% (0.05 eV) for r²SCAN+rVV10, 10% for rev-vdW-DF2, 12% for ωB97M-V, 15% for RPBE-D3 and 17% for HSE06-D3. In 70 random cases, two searches that were at least as thorough as this one differed by over 0.05 eV in five (by up to 1.2 eV, or about 50%), and in a sixth only one of them found a minimum with the molecule whole. So a lower structure is missed in a few per cent or more. In 25 cases, 1.3 to 2 times the area moved the energy by 0.02 eV on average (1%), and 0.19 at most. In 27 cases on nine crystalline faces, a slab half as thick again moved it by 0.01 eV on average (1%) and 0.08 at most, but on rutile TiO₂(110) the thickness moved it by up to 0.3 eV (12%). ", "notes": ["This is one patch of 1.2 nm² of one glass, whose sites differ from each other and from other patches'."], "adsorption_energy_eV": {"r²SCAN+rVV10": -3.71, "rev-vdW-DF2": -3.05, "RPBE-D3": -3.17, "HSE06-D3": -3.61, "ωB97M-V": -3.81}, "agreement": "The 5 functionals agree on the sign. They span 0.76 eV, or 20% of r²SCAN+rVV10's value.", "lower_product_from_another_start": {"about": "So in r²SCAN+rVV10 the whole adsorbate is at best metastable. The barrier to this wasn't calculated and may be high, and other products may lie lower.", "binding": "It is split into C9H17N2Zr (bonded to the surface's O and Zn) and C2H6N (bonded to the surface's Ga). Within the adsorbate 1 Zr–N bond opened. Within the slab 1 Ga–O bond opened.", "energy_from_the_same_zero_eV": {"r²SCAN+rVV10": -4.11, "rev-vdW-DF2": -3.35, "RPBE-D3": -3.44, "HSE06-D3": -4.13, "ωB97M-V": -4.27}}, "log10_of_the_desorption_rate_per_s": {"about": "Only an estimate, which takes the binding energy for the barrier. Its prefactor of 1e16 per second is assumed, and could be off by two or three powers of ten. Each 0.1 eV of error in the energy is about another, and r²SCAN+rVV10 mostly binds too strongly, so the true rate is probably higher, and may lie outside the range. A reaction may come first.", "150 °C": {"r²SCAN+rVV10": -28, "range_over_the_functionals": [-29, -20]}, "300 °C": {"r²SCAN+rVV10": -17, "range_over_the_functionals": [-18, -11]}}, "in_r²SCAN+rVV10": {"geometry": {"about": "A bond here is a distance within 0.4 Å of the sum of two covalent radii, or 0.3 Å with H.", "binding": "Its Zr is bonded to 1 O of the surface; 1 of its N is bonded to 1 Ga of the surface; 1 of its N is bonded to 1 Zn of the surface.", "bonds_to_the_surface": {"adsorbate Zr (which had bonds to 5 C and 3 N) to surface O (which had bonds to 2 Ga)": {"ang": [2.12], "bond_index_ICOBI": [0.57]}, "adsorbate N (which had bonds to 2 C and 1 Zr) to surface Ga (which had bonds to 4 O)": {"ang": [1.99], "bond_index_ICOBI": [0.58]}, "adsorbate N (which had bonds to 2 C and 1 Zr) to surface Zn (which had bonds to 3 O)": {"ang": [2.06], "bond_index_ICOBI": [0.29]}}, "height_of_its_lowest_C_over_the_outermost_O_ang": -0.35, "its_most_changed_bonds_free_and_adsorbed_ang": {"Zr–N": [[2.061, 2.381], [2.073, 2.273], [2.061, 2.088]], "Zr–C": [[2.585, 2.514], [2.567, 2.516], [2.588, 2.545], [2.536, 2.554]], "C–N": [[1.442, 1.479], [1.444, 1.478], [1.445, 1.468], [1.456, 1.47]]}, "largest_move_in_the_slab_but_for_H_ang": {"O": 0.81}, "shortest_distance_to_its_periodic_images_ang": 3.24}, "parts_of_the_energy_eV": {"straining_the_slab": 1.52, "straining_the_adsorbate": 1.93, "between_its_periodic_images_without_the_slab": -0.03, "joining_the_two_in_those_shapes": -7.13}, "rVV10's_term_within_the_whole_eV": -1.01, "bader_charges_e": {"net_on_the_adsorbate's_atoms": 0.26, "at_its_closest_bonds_before_and_after": {"adsorbate Zr (which had bonds to 5 C and 3 N)": [2.31, 2.37], "surface O (which had bonds to 2 Ga)": [-1.22, -1.32], "surface Ga (which had bonds to 4 O)": [1.89, 1.89], "adsorbate N (which had bonds to 2 C and 1 Zr)": [-1.24, -1.23]}}, "dipole_of_the_free_adsorbate_debye": 0.41, "shift_of_the_vacuum_level_on_adsorption_eV": -1.33, "other_relaxed_structures": [{"binding": "Its Zr is bonded to 1 O of the surface; 2 of its N are each bonded to 1 Ga of the surface.", "closest_bonds": ["adsorbate Zr (which had bonds to 5 C and 3 N) to surface O (which had bonds to 2 Ga), 2.04 Å", "adsorbate N (which had bonds to 2 C and 1 Zr) to surface Ga (which had bonds to 4 O), 2.02 Å"], "energy_from_the_same_zero_eV": -3.49}], "structure": {"about": "In Å, from the slab's nearest atom, with z along the outward normal.", "cell_ang": [[10.829, 0.0, 0.0], [0.318, 10.751, 0.0], [0.0, 0.0, 35.0]], "adsorbate": ["Zr 0.80 0.69 3.00", "C 1.69 -1.14 4.52", "C 0.28 -1.18 4.59", "C -0.15 0.01 5.22", "C 0.99 0.78 5.54", "C 2.13 0.06 5.11", "H 2.32 -1.89 4.06", "H -0.35 -1.97 4.22", "H -1.18 0.28 5.42", "H 1.01 1.74 6.02", "H 3.15 0.39 5.21", "C -2.06 1.50 1.44", "N -1.10 0.40 1.60", "C -1.85 -0.80 2.04", "H -2.95 1.16 0.90", "H -2.39 1.88 2.41", "H -1.62 2.33 0.89", "H -2.67 -1.03 1.36", "H -2.29 -0.64 3.03", "H -1.18 -1.66 2.10", "C 3.25 2.79 2.88", "N 2.80 1.52 2.29", "C 3.92 0.58 2.43", "H 3.44 2.67 3.95", "H 4.18 3.14 2.40", "H 2.52 3.58 2.74", "H 4.78 0.89 1.82", "H 4.29 0.55 3.46", "H 3.62 -0.43 2.16", "C -0.59 3.27 4.49", "N 0.07 2.61 3.38", "C 0.11 3.55 2.27", "H -1.54 3.72 4.17", "H 0.02 4.10 4.88", "H -0.80 2.60 5.32", "H -0.89 3.94 2.02", "H 0.74 4.42 2.51", "H 0.50 3.08 1.36"], "nearest_atoms_of_the_slab": ["Ga 0.00 0.00 0.00", "Zn 2.50 1.86 0.29", "O 1.16 -0.82 1.57", "O -4.37 -0.28 0.00", "O 3.68 -2.25 0.79", "O 0.72 1.63 -0.51", "O -2.65 5.05 0.83", "Zn 4.78 -0.99 0.06", "O 4.80 5.57 1.79", "O -0.05 4.66 -0.67", "Zn -5.10 1.37 -0.65", "Zn -3.02 -0.46 -1.34", "O 3.75 0.55 -0.76", "O 2.80 3.72 -0.20", "O -2.23 3.42 -1.72", "Ga 1.84 -2.14 0.49", "Ga 1.69 5.15 -0.55", "O -1.16 -0.54 -1.40", "Ga -1.89 5.02 -0.78", "In 6.23 4.77 0.60", "In -0.14 2.93 -1.95", "O 5.60 3.22 -0.57", "O -4.06 1.26 -2.33", "O 2.26 6.70 0.32", "O 1.21 -1.24 -0.92"]}}, "orbital_levels_from_the_vacuum_eV": {"about": "A thin slab's edges differ from a thick crystal's, and may be those of either face. An empty level within 1.2 eV of the vacuum is left out.", "r²SCAN+rVV10": {"clean_slab_over_the_whole_zone": {"highest_filled": -7.22, "lowest_empty": -5.28}, "free_adsorbate": {"highest_filled": -4.51}, "with_the_adsorbate_on_the_mesh": {"highest_filled": -5.01, "lowest_empty": -3.92, "shares_of_those_on_the_adsorbate": [0.95, 0.02]}}, "HSE06": {"clean_slab_over_the_whole_zone": {"highest_filled": -8.01, "lowest_empty": -4.99}, "free_adsorbate": {"highest_filled": -5.11}, "with_the_adsorbate_on_the_mesh": {"highest_filled": -5.54, "lowest_empty": -3.61, "shares_of_those_on_the_adsorbate": [0.96, 0.02]}}}, "runs_below": "They are those on the slab with its adsorbate, and any that ran out of memory. The references' had like inputs, and are left out with their warnings. The first steps were stopped after six on purpose, which the DFT code can call a failure.", "run_times": ["run in the DFT code that needed more memory, 6 runs: 65 to 1,715 s each on 8 vCPUs (AMD EPYC, Intel Xeon).", "relaxations with a learned potential, and not DFT (131 atoms): 51 s on one shared H100.", "search for poses with the learned potential PET-MAD-S 1.6.0 and D3, 2 runs (131 atoms): 1,689 to 1,914 s each on 16 vCPUs (AMD EPYC, Intel Xeon).", "r²SCAN+rVV10 first steps from several poses in the DFT code, 5 runs (131 atoms): 180 to 643 s each on 8 vCPUs (AMD EPYC, Intel Xeon).", "r²SCAN+rVV10 relaxation, 3 runs (131 atoms): 533 to 871 s each on 8 vCPUs (Intel Xeon).", "r²SCAN+rVV10 single point, 3 runs (131 atoms): 100 to 469 s each on 16 vCPUs (AMD EPYC, Intel Xeon).", "rev-vdW-DF2 and RPBE single points, 2 runs (131 atoms): 58 to 66 s each on 8 vCPUs (AMD EPYC, Intel Xeon).", "HSE06 single point, 2 runs (131 atoms): 333 to 500 s each on 8 vCPUs (AMD EPYC).", "ωB97M-V single point, 2 runs (131 atoms): 721 to 945 s each on 16 vCPUs (AMD EPYC, Intel Xeon)."]}